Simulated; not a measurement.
{"formula": "Sr2RhZn4Ga3", "space_group": "P-4m2", "property": "optical response and colour of a metal", "method": {"name": "r²SCAN", "program": "dft", "known_error": "In our tests on 21 metals, its reflectance near 633 nm missed the measured one by 4 percentage points in the median, but by 19 to 28 in copper, TiN and AuAl₂, and in an earlier test by 38 in VN."}, "notes": ["The spectrum is that of independent particles, without local fields or spin–orbit coupling. The free electrons' damping isn't calculated, but taken as 0.1 eV. The transitions between bands are smeared by 0.1 eV, and their lifetimes, which would smooth peaks and dips, are left out.", "A reflectance is a flat surface's at normal incidence, and the colour is that of its mirror reflection in daylight. They and ε are means over polarisations. The film is free-standing and has that mean ε, and the sunlight is AM1.5G. The sphere is far smaller than the wavelength, and a value for a range is a mean over photon energy.", "The lowest plasmon is taken as the first energy at which ε₁ rises through zero with an ε₂ under 2, or under 5 if that zero is sharp. The strongest peak of energy loss can lie far higher. Over 8 eV ε₁ often grazes zero, so the plasmon can be many eV wide, and another zero could have counted. Its energy hasn't been tested against measurement."], "structure": {"cell": {"a": 4.278, "c": 10.76}, "sites": [["Sr", "2g", 0, 0.5, 0.2469], ["Rh", "1a", 0, 0, 0], ["Zn", "1c", 0.5, 0.5, 0.5], ["Zn", "1d", 0, 0, 0.5], ["Zn", "2g", 0, 0.5, 0.873], ["Ga", "1b", 0.5, 0.5, 0], ["Ga", "2g", 0, 0.5, 0.6329]], "relaxed_in": "r²SCAN", "starting_structure": "a calculated one from the Alexandria database"}, "values": {"unscreened_plasma_energy_of_free_electrons_eV": 4.67, "least_unscreened_plasma_energy_over_polarisations_eV": 2.38, "polarisation_of_plasmon_and_onset": "across c", "lowest_plasmon_eV": 12.37, "interband_onset_eV": null, "reflectance_percent": {"450 nm": 57, "550 nm": 59, "633 nm": 59, "650 nm": 60}, "permittivity_at_633_nm": {"ε1": -6.0, "ε2": 16}, "interband_ε2": {"0.5 eV": 61, "0.75 eV": 60, "1 eV": 30, "1.25 eV": 26, "1.5 eV": 26, "2 eV": 15, "3 eV": 10, "5 eV": 6.0}, "plasmonic_quality_−ε1/ε2_at_633_nm": 0.38, "colour_CIELAB": {"L*": 81, "a*": -1, "b*": 1, "C*": 2}, "sunlight_absorbed_by_an_opaque_piece_percent": 35, "daylight_through_a_10_nm_film_percent": 26, "width_of_hyperbolic_range_eV": 0.0, "absorption_of_a_small_sphere_in_water_um2_per_um3": {"400 to 700 nm": 20, "700 to 1350 nm": 5.1}, "mean_interband_ε2_from_800_to_2500_nm": 40}, "ground_state": {"method": "r²SCAN", "program": "dft", "energy_above_hull_meV_per_atom": 88, "magnetic_order": "none"}, "notes_on_the_results": {"notes": ["The free electrons' plasma energy is 4.67 eV (5.5 across c and 2.4 along c). The plasmon is given for light polarised across c, where the crystal conducts best. With the transitions between bands, the lowest plasmon lies at 12.37 eV, where that polarisation's ε₁ rises through zero and ε₂, with the free electrons' part, is 0.59.", "For light polarised across c, the ε₂ of the transitions between bands is already over 1 at 0.3 eV, the lowest energy that is looked at, so no onset is given. A clear window, in which it stays under 1 just above the plasmon, is looked for only where the plasmon lies under 5 eV.", "At 633 nm, depending on the polarisation, it reflects 56% across c and 65% along c, a contrast of 8 points by the unrounded values.", "The absorption of a small sphere of it in water has no strong, clear peak between 0.5 and 5 eV, but rises to 90 μm² per μm³ by 5 eV. The sphere's plasmon needs ε₁ near −3.5 and a small ε₂.", "From 0.3 eV, the lowest energy that is looked at, to 0.70 eV, ε₁ is negative for one polarisation and positive for another, and that is the widest of several such stretches. But to count as hyperbolic it has to be larger in size than ε₂ in both, and no such range is 0.05 eV wide. Within that stretch it comes nearest at 0.48 eV, where ε is −102 + 74i across c and 63 + 82i along c."]}, "run_times": {"this_property": ["r²SCAN single point with independent-particle optics (10 atoms, 294 k-points, 147-point k-mesh for the optics, 137 bands, k·p interpolation between the k-points): 2.3 min on 4 vCPUs (Intel Xeon)."]}}